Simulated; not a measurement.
{"formula": "Sc2Pd3Al9", "space_group": "C2/c", "property": "electric field gradients and quadrupole couplings", "method": {"name": "r²SCAN", "program": "our DFT code", "known_error": "In our tests on 74 crystals, none a known magnet or with a U, 83 quadrupole couplings lay typically 10% from the measured ones, but small ones can be far off, and in four salts with nearly degenerate d orbitals Fe's Mössbauer splittings were mostly 1.6 to 3 times too large."}, "notes": ["The gradients are for atoms at rest. Vzz is the tensor's principal value of largest size. A coupling is the size of eQVzz/h, for the isotope's tabulated quadrupole moment Q (Stone, IAEA, INDC(NDS)-0833, 2021). A site's number counts its element's sites in the structure's order.", "The gradients are those of the magnetic state, whose order, uneven filling of the orbitals or slight distortion can give a site a gradient or an asymmetry that the structure's symmetry forbids. Where it makes a site's atoms differ, the largest is given. An NQR line leaves out the hyperfine field of that order, which would split it."], "caution": "Some of these results are doubtful; see the notes after them.", "values": {"sites": {"Sc": {"Vzz_1e21_V_per_m2": -0.59, "asymmetry": 0.4, "isotope": "45Sc", "quadrupole_coupling_size_MHz": 3.12, "highest_NQR_line_MHz": 0.658}, "Pd1": {"Vzz_1e21_V_per_m2": -0.86, "asymmetry": 0.36, "isotope": "105Pd", "quadrupole_coupling_size_MHz": 13.8, "highest_NQR_line_MHz": 4.04}, "Pd2": {"Vzz_1e21_V_per_m2": 1.03, "asymmetry": 0.11, "isotope": "105Pd", "quadrupole_coupling_size_MHz": 16.4, "highest_NQR_line_MHz": 4.9}, "Al1": {"Vzz_1e21_V_per_m2": -1.35, "asymmetry": 0.21, "Vzz_axis": "at 23° to its shortest bond (to Pd)", "isotope": "27Al", "quadrupole_coupling_size_MHz": 4.78, "highest_NQR_line_MHz": 1.42}, "Al2": {"Vzz_1e21_V_per_m2": 1.27, "asymmetry": 0.04, "Vzz_axis": "at 76° to its shortest bond (to Pd)", "isotope": "27Al", "quadrupole_coupling_size_MHz": 4.5, "highest_NQR_line_MHz": 1.35}, "Al3": {"Vzz_1e21_V_per_m2": -1.3, "asymmetry": 0.24, "Vzz_axis": "at 22° to its shortest bond (to Pd)", "isotope": "27Al", "quadrupole_coupling_size_MHz": 4.62, "highest_NQR_line_MHz": 1.37}, "Al4": {"Vzz_1e21_V_per_m2": 2.86, "asymmetry": 0.03, "Vzz_axis": "at 76° to its shortest bond (to Pd)", "isotope": "27Al", "quadrupole_coupling_size_MHz": 10.2, "highest_NQR_line_MHz": 3.05}, "Al5": {"Vzz_1e21_V_per_m2": 1.14, "asymmetry": 0.1, "Vzz_axis": "at 73° to its shortest bond (to Pd)", "isotope": "27Al", "quadrupole_coupling_size_MHz": 4.05, "highest_NQR_line_MHz": 1.21}}}, "structure": {"cell": {"a": 13.074, "b": 7.521, "c": 10.195, "beta": 115.21}, "sites": [["Sc", "8f", 0.1691, 0.0838, 0.25], ["Pd", "4c", 0.25, 0.25, 0], ["Pd", "8f", 0.086, 0.2417, 0.5004], ["Al", "4e", 0, 0.3679, 0.25], ["Al", "8f", 0.0574, 0.08, 0.9213], ["Al", "8f", 0.1053, 0.3133, 0.7482], ["Al", "8f", 0.106, 0.4141, 0.0646], ["Al", "8f", 0.2256, 0.4152, 0.4238]], "relaxed_in": "r²SCAN", "starting_structure": "a calculated one from the Alexandria database"}, "ground_state": {"method": "r²SCAN", "program": "our DFT code", "energy_above_hull_meV_per_atom": 13, "magnetic_order": "ferromagnetic"}, "notes_on_the_results": {"notes": ["By Löwdin's projections, Al1's p orbital along the axis of Vzz holds 0.79 electrons, and the two across it 0.73 each on average; Al3's p orbital along the axis of Vzz holds 0.80 electrons, and the two across it 0.74 each on average; Al4's p orbital along the axis of Vzz holds 0.62 electrons, and the two across it 0.81 each on average. These counts move charge from anions to cations, so they compare only between sites with like neighbours, and to about 0.03 electron. In our tests an imbalance of under 0.2 electron followed the gradient poorly.", "The gradient at Pd1 and Pd2 is what is left of large parts that cancel. In our repeats of gradients over 0.3 × 10²¹ V/m² that passed our other checks, our DFT code's and VASP's sizes differed by over a quarter at 3 of 36 sites of Pd and 12 of 55 of Pt.", "At Sc, Pd1 and Pd2, a coarser mesh of k-points may change the gradient by up to a quarter, or by 0.04 × 10²¹ V/m² where it is small.", "The remaining notes are on the crystal's structure and ground state.", "DFT often gives a metal weak moments that the real one lacks, so this one's may not be real."]}, "run_times": {"this_property": ["Our DFT code, r²SCAN single point with electric field gradients, 2 runs (28 atoms, spin-polarised): 34 s (144 k-points) and 99 s (240 k-points) on 16 vCPUs (AMD EPYC).", "Our DFT code, r²SCAN single point (28 atoms, 200 k-points, spin-polarised): 76 s on 16 vCPUs (AMD EPYC).", "Together these used 56 vCPU-minutes."]}}